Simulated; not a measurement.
{"formula": "BaSrP2O7", "space_group": "Pnma", "property": "relaxed structure and formation energy", "method": {"name": "r²SCAN", "program": "dft", "known_error": "On oxides and halides in our tests, it missed measured formation enthalpies by 0.07 eV per atom and volumes by 1% on average. Its competing phases and elements may have used any of our builds. Put on one zero, their energies agreed within 0.13 meV per atom in nine of ten, but about one magnetic run in fifty ended in another state."}, "notes": ["A learned potential took the relaxation's first steps, and DFT finished it. No distortion of lower symmetry was looked for, except any that an order of spins or orbitals brings, so the crystal may be unstable against one.", "The hull is built from a list of measured and predicted phases of these elements, in the same method. Most of those were relaxed by a learned potential and then loosely by DFT, which in a few left the potential's cell as it was.", "A label such as P1 counts that element's sites, in the structure's order.", "The formation energy is relative to bcc Ba, fcc Sr (ferromagnetic in r²SCAN, unlike the real metal; the moments lower that metal by about 8 meV per Sr atom), black P (measured enthalpies usually start from red P or else from white P, which lies higher) and O₂ molecules.", "Our list of phases has no other structure of this formula, so none was compared.", "The gap in r²SCAN is typically 20 to 30% too narrow, by our tests."], "structure": {"cell": {"a": 9.104, "b": 5.592, "c": 13.399}, "sites": [["Ba", "4c", 0.1571, 0.25, 0.2406], ["Sr", "4c", 0.1321, 0.25, 0.9115], ["P", "4c", 0.044, 0.25, 0.6787], ["P", "4c", 0.2884, 0.25, 0.5333], ["O", "4c", 0.1204, 0.25, 0.5699], ["O", "4c", 0.2826, 0.25, 0.4203], ["O", "4c", 0.3806, 0.25, 0.8419], ["O", "8d", 0.0932, 0.0275, 0.7353], ["O", "8d", 0.1354, 0.5254, 0.0724]], "relaxed_in": "r²SCAN", "before_relaxation": {"source": "a guess, made by putting other elements into another crystal's structure, and relaxing or resizing it with learned potentials", "space_group": "Pnma", "cell": {"a": 9.113, "b": 5.613, "c": 13.458}, "sites": [["Ba", "4c", 0.1601, 0.25, 0.2396], ["Sr", "4c", 0.1324, 0.25, 0.9115], ["P", "4c", 0.043, 0.25, 0.6801], ["P", "4c", 0.2883, 0.25, 0.5337], ["O", "4c", 0.1217, 0.25, 0.5721], ["O", "4c", 0.28, 0.25, 0.4211], ["O", "4c", 0.38, 0.25, 0.8411], ["O", "8d", 0.0913, 0.0283, 0.7367], ["O", "8d", 0.1342, 0.5261, 0.0719]]}}, "values": {"formation_energy_eV_per_atom": -3.022, "energy_above_hull_meV_per_atom": 0, "cohesive_energy_eV_per_atom": 5.79, "band_gap_eV": 5.89, "gap_is_direct": true, "least_direct_gap_eV": 5.89, "density_g_per_cm3": 3.88, "volume_Å3_per_atom": 15.5, "magnetic_order": "none", "dimensions_of_bonding": 3, "is_polar": false, "nearest_neighbours_Å": {"P–O": 1.51, "Sr–O": 2.45, "Ba–O": 2.67}, "neighbours": {"Ba": "9 O (7 at 2.67 to 2.78 and 2 at 3.13 Å)", "Sr": "9 O at 2.45 to 2.90 Å", "P1 and P2": "4 O at 1.51 to 1.62 Å", "O1": "2 P at 1.61 and 1.62 Å (133° apart)", "O2 and O5": "1 P at 1.51 to 1.53 Å, 1 Ba at 2.67 to 2.74 Å and 2 Sr at 2.65 to 2.90 Å", "O3": "1 P at 1.51 Å, 1 Sr at 2.45 Å and 2 Ba at 3.13 Å", "O4": "1 P at 1.52 Å, 1 Sr at 2.69 Å and 2 Ba at 2.75 and 2.78 Å"}, "shortest_distances_of_other_pairs_Å": {"Sr–P": 3.22}, "lowest_mixture_of_other_formulas": [{"formula": "Ba2P2O7", "space_group": "Pnma", "share_of_atoms": 0.5, "formation_energy_eV_per_atom": -3.018, "structure_is_from": "the Materials Project"}, {"formula": "Sr2P2O7", "space_group": "Pnma", "share_of_atoms": 0.5, "formation_energy_eV_per_atom": -3.023, "structure_is_from": "the Materials Project"}], "energy_above_that_mixture_meV_per_atom": -2}, "notes_on_the_results": {"notes": ["Through its 9 O, Ba shares faces with 2 Sr, edges with 2 Ba, 3 Sr and 2 P, and corners with 2 Ba and 5 P. Through its 9 O, Sr shares faces with 2 Ba, edges with 3 Ba, 2 Sr and 4 P, and corners with 2 Sr and 1 P. Through its 4 O, P1 shares edges with 2 Ba and 1 Sr, and corners with 2 Ba, 1 Sr and 1 P (P–O–P 133°). Through its 4 O, P2 shares edges with 3 Sr, and corners with 3 Ba and 1 P (P–O–P 133°).", "The relaxed crystal is itself among the listed phases, one built by analogy with a form of BaPbP₂O₇.", "No moments survive from a start with parallel spins.", "The band gap is direct, at Γ."]}, "run_times": {"relaxation_and_ground_state": ["The learned potential PET-MAD, first guess at the structure, which DFT may not use (44 atoms): 23 s on 4 vCPUs (AMD EPYC).", "r²SCAN single point, 2 runs (44 atoms): 16 s (16 k-points, spin-polarised) and 18 s (60 k-points) on 16 vCPUs (AMD EPYC).", "r²SCAN relaxation (44 atoms, 16 k-points, 6 steps): 22 s on 16 vCPUs (AMD EPYC).", "r²SCAN single point with band energies, 2 runs (44 atoms, 16 k-points): 12 s (bands at 5 k-points) and 27 s (bands at 46 k-points) on 16 vCPUs (AMD EPYC).", "Together these used 27 vCPU-minutes."]}}